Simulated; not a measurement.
{"formula": "C5H5NS", "space_group": "P2_1/c", "property": "spin–orbit splittings at the band edges", "method": {"name": "r²SCAN with spin–orbit coupling", "program": "dft", "known_error": "In our tests on 11 semiconductors with no atom heavier than tellurium, r²SCAN's split-off energies were typically 5% under the measured ones (in Carrier and Wei, arXiv:cond-mat/0403409), while its gaps are usually too narrow, and its spin splittings have had only one test against measurement (Sakano et al., arXiv:1205.3005)."}, "notes": ["The bands, and so the gap, were made self-consistent with spin–orbit coupling, with no atom moved.", "The crystal has an inversion, which with time reversal keeps every level twofold, so no band's spins are split.", "Coordinates of k are in the reciprocal axes of the conventional cell.", "The remaining notes are on the crystal's structure and ground state.", "In a crystal of molecules, the gap in r²SCAN+rVV10 was typically 35 to 45% narrower than by G₀W₀ in our tests."], "values": {"r²SCAN_gap_without_the_coupling_eV": 2.54, "r²SCAN_gap_with_the_coupling_eV": 2.54, "valence_top_at": "zone-boundary point k = (0.5, 0, 0)", "conduction_bottom_at": "near k = (0, 0.42, 0)", "valence_spin_splitting_meV": 0, "valence_spin_splitting_coefficient_α_eV_Å": 0, "conduction_spin_splitting_meV": 0, "conduction_spin_splitting_coefficient_α_eV_Å": 0}, "structure": {"cell": {"a": 6.926, "b": 6.087, "c": 11.642, "beta": 90.41}, "sites": [["C", "4e", 0.1802, 0.2339, 0.3613], ["C", "4e", 0.1786, 0.1257, 0.7696], ["C", "4e", 0.2532, 0.0169, 0.3506], ["C", "4e", 0.3166, 0.1064, 0.1511], ["C", "4e", 0.3221, 0.5408, 0.7399], ["H", "4e", 0.1196, 0.2107, 0.9416], ["H", "4e", 0.1256, 0.5411, 0.2756], ["H", "4e", 0.2439, 0.0773, 0.5981], ["H", "4e", 0.3691, 0.0683, 0.0661], ["H", "4e", 0.3808, 0.7029, 0.7245], ["N", "4e", 0.2453, 0.1896, 0.6663], ["S", "4e", 0.2555, 0.6638, 0.9626]], "relaxed_in": "r²SCAN+rVV10", "starting_structure": "a measured one from the Crystallography Open Database"}, "ground_state": {"method": "r²SCAN+rVV10", "program": "dft", "energy_above_hull_meV_per_atom": 183, "magnetic_order": "none"}, "notes_on_the_results": {"notes": ["Without the coupling, neither edge is a threefold level that lies clear of the other bands, so no split-off energy is given.", "The remaining notes are on the crystal's structure and ground state.", "Its volume ends 6% smaller than in the measured structure from which it began. The calculation leaves out thermal and zero-point expansion."]}, "run_times": {"this_property": ["r²SCAN single point, 2 runs (48 atoms): 6 s (24 k-points) and 6 s (72 k-points) on 16 vCPUs.", "r²SCAN single point with band energies, 3 runs (48 atoms, 24 k-points): from 8 s (bands at 10 k-points) to 23 s (bands at 73 k-points) on 16 vCPUs (Intel Xeon), summing to 52 s.", "r²SCAN+SOC single point with band energies (48 atoms, 24 k-points, with a search for the band edges over many further k-points): 11 s on 16 vCPUs (AMD EPYC).", "Together these used 20 vCPU-minutes."]}}